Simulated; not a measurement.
{"material": "amorphous SiO₂/largely crystalline HfO₂ with an oxide layer of 50% Mg and 50% Y", "family": "dipole layers between amorphous silica and largely crystalline hafnia", "design": {"dopant": "Mg", "codopant": "Y", "share": 50}, "added_cations_1e14_per_cm2": {"Mg": 3.63, "Y": 3.63}, "method": "Learned potentials made this structure. NEP89 quenched the two films, and PET-MAD relaxed them, and then, with every mass set to 25 u, melted the middle of the stack at 5000 K, held it at 3200 K for 4.5 ps, cooled it to 1400 K in 9 ps and then to 100 K, and relaxed it. r²SCAN at 500 eV (PAW, Γ point, dipole correction) then relaxed it for up to 12 steps, towards 0.12 eV/Å. Atoms tagged 0 stayed where the potentials put them, and those tagged 2 moved as one body. The undoped stacks' and crystalline oxides' values were calculated beforehand in the DFT code, with the same PAW files. A threshold shift is the vacuum step of a blank, which is the same stack with a layer of HfO₂, less this stack's.", "check_against_measurements": "This method missed its check: for six elements, differences between mean shifts were 0.32 V off, where 0.25 was allowed and predicting no change gives 0.44. That supports a large change's direction, and not its size. The other quantities are unchecked. Measured with Y alone, in other stacks: −0.14 V for 0.1 nm of its oxide, and −0.22 V for 0.7 nm (Zheng et al., IEEE Transactions on Electron Devices, 2022).", "limits": "There is no silicon channel, gate metal or fixed charge, and the layer was put at the interface by hand. The potentials have no explicit long-range electrostatics. PET-MAD's energies favour large dipoles more than r²SCAN's do, so it probably exaggerates differences between layers. The slab's free faces can set its gap. The melt's height is fixed by an assumed volume for each oxide, which the added thickness mostly repeats.", "note": "This is one small glass. Its step scatters from glass to glass by 0.6 to 1.2 V, depending on the layer, so only the mean of many is a prediction. A state's shares are as the DFT code divides it among the atoms, and another division would give other shares.", "zero_of_the_shifts": "The blank only adds HfO₂ to HfO₂, which should shift nothing, yet its vacuum step lies 0.26 ± 0.05 V from that of the stack with no layer, for an unknown cause. So the zero of these shifts is unsure by about that much, and those from the blank were mostly more negative than the measured ones.", "threshold_shift_of_all_cells_V": {"mean": -0.422, "standard_error": 0.072, "cells": 128, "mean_from_the_stack_with_no_layer": -0.158}, "r2SCAN": {"vacuum_step_hafnia_less_silica_eV": -2.261, "slab_gap_eV": 3.635, "highest_filled_state_shares": {"O": 0.96, "Si": 0.03, "Hf": 0.0, "Mg": 0.01, "Y": 0.01}, "lowest_empty_state_shares": {"O": 0.41, "Si": 0.0, "Hf": 0.58, "Mg": 0.0, "Y": 0.0}, "threshold_shift_V": 0.365, "largest_force_left_eV_per_angstrom": 0.074, "dopants": {"Mg": {"effective_coordination_number": 3.76, "oxygen_bond_angstrom": 1.983, "share_of_its_oxygens_on_Si": 0.86, "share_of_its_oxygens_on_Hf": 0.21}, "Y": {"effective_coordination_number": 4.73, "oxygen_bond_angstrom": 2.235, "share_of_its_oxygens_on_Si": 0.67, "share_of_its_oxygens_on_Hf": 0.44}}, "Si_O_Si_bridges": 37, "oxygens_on_one_Si": 22, "O_O_bonds": 0}, "structure_from_the_learned_potentials": {"cell_angstrom": [10.5, 10.5, 29.0], "elements": "O O O O Si Si O Si Si Si Si O O Si O O O O Si O O O Si O O O Si Si O Si Si Si Si O O O O Si O O O Si O Si O O O O Si O O O O O O Si Si O Si O O O O O Si O O O O Si O O Hf O O O O O O O O O O O O O O Hf O Hf O Hf O O Hf O O O O O Hf Hf O Hf O O O O O Hf O Hf Hf Hf O Hf O Hf O Hf O O O O O O Hf Hf Hf O Hf O O O Hf Hf Hf O O O O Hf Hf O O Mg Y O Mg O O O O O Y Y O Mg O O Mg Y", "tags": "111001101011111101001001001001000101011101111011100000110100111010100101112111121122211222112212121121212222222112221212121211122212112121121112111111111111111111", "positions_angstrom": [[10.387, 1.459, 15.545], [1.728, 3.57, 11.013], [9.767, 4.093, 15.263], [1.158, 9.436, 7.435], [10.282, 9.322, 8.242], [9.01, 8.741, 10.912], [0.815, 1.078, 10.703], [3.871, 9.848, 6.75], [9.859, 4.773, 16.633], [7.702, 5.45, 6.701], [4.23, 0.046, 9.586], [3.771, 8.068, 13.448], [1.778, 6.07, 11.123], [7.207, 7.737, 15.473], [4.324, 2.585, 15.11], [9.978, 6.377, 16.44], [6.388, 6.367, 6.502], [7.943, 3.454, 10.298], [8.786, 3.986, 9.094], [4.925, 8.612, 6.58], [10.241, 4.635, 9.59], [4.45, 1.598, 9.071], [5.206, 7.167, 7.262], [5.519, 9.669, 10.031], [5.641, 7.363, 8.828], [8.546, 9.056, 5.662], [4.962, 9.066, 13.87], [4.771, 2.083, 7.558], [7.656, 3.997, 5.966], [1.264, 4.866, 10.11], [1.164, 9.407, 5.824], [3.706, 4.853, 8.158], [9.131, 0.048, 6.064], [4.597, 4.844, 9.544], [3.899, 6.18, 7.222], [7.67, 8.212, 10.215], [9.299, 10.493, 7.694], [0.545, 7.178, 15.49], [7.276, 1.566, 12.665], [8.166, 7.625, 14.151], [9.624, 7.906, 7.781], [1.846, 0.156, 11.593], [6.278, 9.546, 12.994], [7.598, 0.027, 12.973], [3.328, 0.085, 10.925], [0.422, 7.996, 5.415], [2.07, 1.491, 12.674], [5.436, 7.166, 11.34], [6.047, 8.102, 10.185], [3.931, 3.467, 7.326], [6.352, 2.299, 7.426], [4.395, 0.877, 6.514], [0.125, 0.099, 5.358], [2.744, 9.601, 5.565], [8.435, 0.164, 14.39], [0.922, 2.362, 11.732], [9.46, 7.758, 6.145], [0.663, 4.379, 17.599], [7.792, 2.586, 6.772], [8.871, 6.288, 5.925], [5.722, 2.422, 19.761], [8.653, 9.96, 11.886], [0.153, 6.74, 13.918], [8.246, 1.367, 5.782], [5.167, 3.777, 14.334], [8.867, 2.793, 7.983], [10.117, 2.773, 12.494], [2.251, 5.004, 8.856], [7.91, 5.144, 8.306], [9.083, 6.663, 13.207], [3.472, 9.816, 8.337], [10.186, 9.174, 9.858], [9.616, 10.311, 16.049], [3.243, 4.353, 17.943], [1.468, 9.492, 23.639], [6.002, 7.788, 18.035], [0.83, 7.789, 18.122], [8.7, 4.344, 17.787], [5.68, 5.973, 19.704], [6.71, 5.993, 23.642], [7.212, 6.337, 16.252], [0.548, 5.878, 19.662], [1.782, 7.741, 21.822], [9.525, 9.496, 23.59], [9.522, 6.001, 23.597], [7.728, 9.08, 16.297], [3.188, 2.438, 19.852], [5.563, 0.744, 23.211], [4.312, 4.251, 21.629], [8.154, 5.997, 22.12], [5.683, 9.592, 19.7], [4.618, 7.749, 19.522], [4.312, 0.744, 21.624], [7.038, 4.246, 21.826], [7.161, 6.063, 18.242], [7.037, 0.745, 21.826], [3.302, 7.797, 17.993], [4.268, 6.004, 23.587], [8.466, 5.838, 19.971], [0.347, 8.782, 15.624], [5.566, 4.245, 23.214], [4.519, 0.762, 19.474], [7.036, 7.746, 21.829], [4.56, 4.238, 19.471], [1.785, 0.744, 21.822], [9.564, 0.745, 21.636], [9.524, 2.495, 23.591], [6.711, 9.496, 23.642], [1.783, 4.248, 21.817], [2.9, 9.493, 22.106], [4.269, 9.496, 23.579], [9.857, 0.676, 19.497], [1.936, 9.43, 18.396], [0.32, 0.743, 23.217], [9.564, 4.248, 21.637], [5.562, 7.745, 23.215], [1.341, 9.342, 12.229], [0.32, 4.244, 23.218], [8.475, 7.75, 18.336], [0.318, 7.742, 23.22], [3.176, 9.558, 19.975], [1.466, 5.99, 23.64], [0.487, 9.491, 19.905], [1.467, 2.497, 23.633], [3.31, 0.587, 17.74], [5.629, 8.104, 15.094], [7.116, 2.46, 18.34], [2.903, 5.995, 22.109], [8.152, 9.495, 22.118], [4.27, 2.496, 23.578], [9.879, 4.235, 19.572], [6.711, 2.495, 23.638], [4.544, 5.25, 14.375], [8.41, 9.65, 19.982], [8.155, 2.495, 22.117], [9.942, 7.666, 19.608], [2.902, 2.497, 22.104], [6.133, 4.166, 18.008], [0.416, 2.472, 19.504], [9.565, 7.742, 21.636], [3.184, 6.027, 19.923], [2.054, 6.07, 18.159], [7.211, 9.427, 18.313], [4.312, 7.744, 21.626], [9.599, 7.509, 11.846], [3.845, 6.86, 15.018], [8.969, 2.451, 14.243], [8.536, 0.69, 17.838], [4.63, 0.932, 16.155], [4.854, 3.438, 12.656], [4.397, 10.483, 14.461], [6.764, 3.545, 14.486], [0.621, 0.371, 17.812], [2.028, 6.619, 15.909], [1.909, 2.449, 17.918], [4.082, 5.534, 11.482], [8.41, 2.518, 19.894], [3.908, 1.63, 13.37], [5.953, 0.858, 17.719], [8.421, 5.297, 12.813], [1.136, 7.51, 12.244], [7.087, 3.665, 12.119]]}, "structure_after_r2SCAN": {"cell_angstrom": [10.5, 10.5, 29.0], "elements": "O O O O Si Si O Si Si Si Si O O Si O O O O Si O O O Si O O O Si Si O Si Si Si Si O O O O Si O O O Si O Si O O O O Si O O O O O O Si Si O Si O O O O O Si O O O O Si O O Hf O O O O O O O O O O O O O O Hf O Hf O Hf O O Hf O O O O O Hf Hf O Hf O O O O O Hf O Hf Hf Hf O Hf O Hf O Hf O O O O O O Hf Hf Hf O Hf O O O Hf Hf Hf O O O O Hf Hf O O Mg Y O Mg O O O O O Y Y O Mg O O Mg Y", "tags": "111001101011111101001001001001000101011101111011100000110100111010100101112111121122211222112212121121212222222112221212121211122212112121121112111111111111111111", "positions_angstrom": [[10.145, 2.026, 15.533], [1.796, 3.89, 11.112], [9.598, 4.644, 15.109], [1.158, 9.436, 7.435], [10.282, 9.322, 8.242], [8.89, 9.032, 10.857], [0.824, 1.381, 10.713], [3.871, 9.848, 6.75], [9.732, 5.24, 16.515], [7.702, 5.45, 6.701], [4.174, 0.064, 9.592], [3.723, 8.5, 13.333], [1.611, 6.373, 10.944], [7.102, 8.158, 15.389], [4.258, 2.99, 15.085], [9.869, 6.853, 16.398], [6.388, 6.367, 6.502], [7.993, 3.526, 10.36], [8.786, 3.986, 9.094], [4.925, 8.612, 6.58], [10.236, 4.654, 9.539], [4.45, 1.598, 9.071], [5.206, 7.167, 7.262], [5.408, 9.655, 10.094], [5.641, 7.363, 8.828], [8.546, 9.056, 5.662], [4.899, 9.489, 13.778], [4.771, 2.083, 7.558], [7.656, 3.997, 5.966], [1.202, 5.036, 10.066], [1.164, 9.407, 5.824], [3.706, 4.853, 8.158], [9.131, 0.048, 6.064], [4.618, 4.86, 9.528], [3.899, 6.18, 7.222], [7.613, 8.364, 10.164], [9.299, 10.493, 7.694], [0.415, 7.647, 15.413], [7.08, 2.012, 12.535], [8.021, 7.961, 14.057], [9.624, 7.906, 7.781], [1.803, 0.4, 11.609], [6.195, 9.958, 12.884], [7.484, 0.479, 12.798], [3.229, 0.172, 10.888], [0.422, 7.996, 5.415], [2.121, 1.741, 12.659], [5.46, 7.121, 11.33], [6.01, 8.126, 10.183], [3.931, 3.467, 7.326], [6.352, 2.299, 7.426], [4.395, 0.877, 6.514], [0.125, 0.099, 5.358], [2.744, 9.601, 5.565], [8.356, 0.611, 14.199], [0.976, 2.64, 11.761], [9.46, 7.758, 6.145], [0.544, 4.819, 17.451], [7.792, 2.586, 6.772], [8.871, 6.288, 5.925], [5.627, 2.871, 19.659], [8.481, 10.352, 11.673], [0.034, 7.112, 13.873], [8.246, 1.367, 5.782], [5.043, 4.235, 14.338], [8.867, 2.793, 7.983], [10.195, 3.084, 12.521], [2.251, 5.004, 8.856], [7.91, 5.144, 8.306], [8.973, 6.982, 13.178], [3.472, 9.816, 8.337], [10.166, 9.3, 9.859], [9.468, 10.806, 15.9], [3.123, 4.803, 17.841], [1.375, 9.942, 23.521], [5.896, 8.244, 17.937], [0.732, 8.244, 18.028], [8.588, 4.798, 17.677], [5.564, 6.43, 19.608], [6.617, 6.444, 23.524], [7.109, 6.772, 16.185], [0.446, 6.315, 19.535], [1.689, 8.191, 21.704], [9.433, 9.947, 23.472], [9.429, 6.451, 23.479], [7.639, 9.513, 16.184], [3.09, 2.888, 19.736], [5.47, 1.194, 23.093], [4.22, 4.701, 21.511], [8.062, 6.447, 22.002], [5.582, 10.052, 19.596], [4.501, 8.208, 19.399], [4.22, 1.194, 21.506], [6.945, 4.696, 21.708], [7.046, 6.515, 18.16], [6.944, 1.195, 21.708], [3.204, 8.255, 17.858], [4.176, 6.454, 23.469], [8.367, 6.28, 19.863], [0.208, 9.248, 15.531], [5.474, 4.695, 23.096], [4.416, 1.217, 19.361], [6.944, 8.196, 21.711], [4.449, 4.69, 19.352], [1.693, 1.194, 21.704], [9.472, 1.195, 21.518], [9.431, 2.945, 23.473], [6.618, 9.946, 23.524], [1.69, 4.698, 21.698], [2.808, 9.943, 21.988], [4.176, 9.946, 23.461], [9.758, 1.13, 19.369], [1.825, 9.887, 18.275], [0.227, 1.193, 23.099], [9.471, 4.698, 21.519], [5.469, 8.195, 23.097], [1.194, 9.649, 12.287], [0.228, 4.694, 23.1], [8.36, 8.206, 18.252], [0.225, 8.192, 23.102], [3.072, 10.006, 19.858], [1.374, 6.44, 23.522], [0.392, 9.954, 19.791], [1.374, 2.947, 23.515], [3.205, 1.034, 17.633], [5.539, 8.548, 15.024], [7.004, 2.916, 18.232], [2.81, 6.445, 21.991], [8.06, 9.946, 22.0], [4.177, 2.946, 23.46], [9.78, 4.682, 19.449], [6.618, 2.945, 23.52], [4.408, 5.664, 14.551], [8.314, 10.11, 19.872], [8.062, 2.945, 21.999], [9.846, 8.118, 19.492], [2.809, 2.947, 21.986], [6.016, 4.619, 17.915], [0.316, 2.925, 19.381], [9.472, 8.192, 21.518], [3.073, 6.495, 19.804], [1.943, 6.521, 18.026], [7.106, 9.884, 18.212], [4.219, 8.194, 21.508], [9.461, 7.85, 11.844], [3.728, 7.342, 14.941], [8.813, 2.985, 14.094], [8.424, 1.119, 17.723], [4.529, 1.329, 16.091], [4.656, 3.921, 12.653], [4.354, 10.898, 14.398], [6.643, 3.996, 14.348], [0.52, 0.833, 17.694], [1.901, 7.098, 15.822], [1.79, 2.898, 17.774], [3.864, 5.674, 11.33], [8.308, 2.964, 19.777], [3.933, 2.043, 13.332], [5.851, 1.304, 17.623], [8.382, 5.591, 12.727], [0.958, 7.818, 12.089], [6.879, 4.172, 11.934]]}, "run_times": ["melt and quench of 2 cells with the learned potential PET-MAD, 64 runs (162 atoms): 3,751 to 5,517 s each on 4 vCPUs (AMD EPYC).", "r²SCAN relaxation, 128 runs (162 atoms): 134 to 1,151 s each on 16 vCPUs (AMD EPYC, Intel Xeon).", "HSE06 single point, 4 runs (162 atoms): 426 to 586 s each on 16 vCPUs (AMD EPYC)."]}